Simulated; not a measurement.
{"series": "The ions of TiH2X, in the gas", "what_changes": "the ligand X", "about": "These values are gathered from the members' own records, and the series may have further members that aren't given here. A pair of members is compared in the methods that have both. The methods disagree on it if two put it in opposite orders, each by more than any stated margin, and it's otherwise too close to tell if one is within that margin. Signs are counted likewise. A percentage is null where the mean size is within the margin. Agreement between methods doesn't show that they're right.", "quantities": [{"quantity": "the vertical ionisation energy, in eV", "methods_and_checks": ["Single points in PySCF, in a triple-zeta basis with diffuse functions (quadruple zeta for CCSD(T)), on ωB97X-D3(BJ) structures, with a shared spin–orbit shift and, unless the value is vertical, zero-point energy. A member may never have been made. The check that follows covers only the members that are marked as within it. On 24 measured vertical ionisation energies of transition metals' compounds (d⁰ and d¹⁰ halides and oxides, metallocenes and two carbonyls), ωB97M-V is off by a mean of 0.22 eV (2.3%), which passes the limit of 5% that was set beforehand, as do its trends."], "members": [{"member": "TiCpH2 (X = Cp)", "ωB97M-V": 7.57, "PBE0-D3(BJ)": 7.47, "r²SCAN-D4": 7.33, "B2GP-PLYP-D3(BJ)": 7.36, "CCSD(T)": 7.43}, {"member": "TiH3 (X = H)", "ωB97M-V": 8.82, "PBE0-D3(BJ)": 8.76, "r²SCAN-D4": 8.62, "B2GP-PLYP-D3(BJ)": 8.8, "CCSD(T)": 8.7}, {"member": "TiH2F (X = F)", "note": "In ωB97M-V, TiH2F slid away from the electronic state that it started in.", "ωB97M-V": 9.19, "PBE0-D3(BJ)": 9.13, "r²SCAN-D4": 8.92, "B2GP-PLYP-D3(BJ)": 9.17, "CCSD(T)": 9.1}, {"member": "TiH2Cl (X = Cl)", "ωB97M-V": 9.11, "PBE0-D3(BJ)": 8.99, "r²SCAN-D4": 8.78, "B2GP-PLYP-D3(BJ)": 8.99, "CCSD(T)": 8.95}], "agreement": {"margin": 0.05, "all methods": {"on_each_member's_sign": {"agree": 4, "disagree": 0}, "on_each_pair's_order": {"agree": 6, "disagree": 0}}, "PBE0-D3(BJ) against ωB97M-V": {"on_each_member's_sign": {"agree": 4, "disagree": 0}, "on_each_pair's_order": {"agree": 6, "disagree": 0}, "mean_difference": -0.085, "mean_absolute_difference_as_percent_of_the_mean_size": 1.0, "mean_absolute_difference_in_changes_between_members_as_percent_of_their_mean_size": 4.3}, "r²SCAN-D4 against ωB97M-V": {"on_each_member's_sign": {"agree": 4, "disagree": 0}, "on_each_pair's_order": {"agree": 6, "disagree": 0}, "mean_difference": -0.26, "mean_absolute_difference_as_percent_of_the_mean_size": 3.0, "mean_absolute_difference_in_changes_between_members_as_percent_of_their_mean_size": 8.2}, "B2GP-PLYP-D3(BJ) against ωB97M-V": {"on_each_member's_sign": {"agree": 4, "disagree": 0}, "on_each_pair's_order": {"agree": 6, "disagree": 0}, "mean_difference": -0.0925, "mean_absolute_difference_as_percent_of_the_mean_size": 1.1, "mean_absolute_difference_in_changes_between_members_as_percent_of_their_mean_size": 13.0}, "CCSD(T) against ωB97M-V": {"on_each_member's_sign": {"agree": 4, "disagree": 0}, "on_each_pair's_order": {"agree": 6, "disagree": 0}, "mean_difference": -0.128, "mean_absolute_difference_as_percent_of_the_mean_size": 1.5, "mean_absolute_difference_in_changes_between_members_as_percent_of_their_mean_size": 4.5}}}, {"quantity": "the adiabatic ionisation energy, in eV", "methods_and_checks": ["Single points in PySCF, in a triple-zeta basis with diffuse functions (quadruple zeta for CCSD(T)), on ωB97X-D3(BJ) structures, with a shared spin–orbit shift and, unless the value is vertical, zero-point energy. A member may never have been made. Each ion has the lowest form that any start reached. Other isomers weren't searched for, and may lie lower. The check that follows covers only the members that are marked as within it. On 23 measured adiabatic ionisation energies of transition metals' compounds (small oxides, carbonyls, Cp compounds and three monofluorides), ωB97M-V is off by a mean of 0.22 eV (2.9%), which passes the limit of 5% that was set beforehand, as do its trends."], "members": [{"member": "TiCpH2 (X = Cp)", "note": "TiCpH2⁺ has 1 new H–H contact at a bonding distance (0.78 Å). So this value isn't comparable with an intact ion's.", "ωB97M-V": 6.36, "PBE0-D3(BJ)": 6.25, "r²SCAN-D4": 6.32, "B2GP-PLYP-D3(BJ)": 6.34, "CCSD(T)": 6.51}, {"member": "TiH3 (X = H)", "note": "TiH3⁺ has 1 new H–H contact at a bonding distance (0.77 Å). So this value isn't comparable with an intact ion's.", "ωB97M-V": 7.07, "PBE0-D3(BJ)": 7.04, "r²SCAN-D4": 7.2, "B2GP-PLYP-D3(BJ)": 7.01, "CCSD(T)": 7.24}, {"member": "TiH2F (X = F)", "note": "TiH2F⁺ has 1 new H–H contact at a bonding distance (0.77 Å). So this value isn't comparable with an intact ion's. In ωB97M-V, TiH2F slid away from the electronic state that it started in.", "ωB97M-V": 7.5, "PBE0-D3(BJ)": 7.47, "r²SCAN-D4": 7.61, "B2GP-PLYP-D3(BJ)": 7.47, "CCSD(T)": 7.69}, {"member": "TiH2Cl (X = Cl)", "note": "TiH2Cl⁺ has 1 new H–H contact at a bonding distance (0.77 Å). So this value isn't comparable with an intact ion's.", "ωB97M-V": 7.41, "PBE0-D3(BJ)": 7.38, "r²SCAN-D4": 7.51, "B2GP-PLYP-D3(BJ)": 7.37, "CCSD(T)": 7.6}], "agreement": {"margin": 0.05, "all methods": {"on_each_member's_sign": {"agree": 4, "disagree": 0}, "on_each_pair's_order": {"agree": 6, "disagree": 0}}, "PBE0-D3(BJ) against ωB97M-V": {"on_each_member's_sign": {"agree": 4, "disagree": 0}, "on_each_pair's_order": {"agree": 6, "disagree": 0}, "mean_difference": -0.05, "mean_absolute_difference_as_percent_of_the_mean_size": 0.7, "mean_absolute_difference_in_changes_between_members_as_percent_of_their_mean_size": 6.4}, "r²SCAN-D4 against ωB97M-V": {"on_each_member's_sign": {"agree": 4, "disagree": 0}, "on_each_pair's_order": {"agree": 6, "disagree": 0}, "mean_difference": 0.075, "mean_absolute_difference_as_percent_of_the_mean_size": 1.3, "mean_absolute_difference_in_changes_between_members_as_percent_of_their_mean_size": 13.8}, "B2GP-PLYP-D3(BJ) against ωB97M-V": {"on_each_member's_sign": {"agree": 4, "disagree": 0}, "on_each_pair's_order": {"agree": 6, "disagree": 0}, "mean_difference": -0.0375, "mean_absolute_difference_as_percent_of_the_mean_size": 0.5, "mean_absolute_difference_in_changes_between_members_as_percent_of_their_mean_size": 3.5}, "CCSD(T) against ωB97M-V": {"on_each_member's_sign": {"agree": 4, "disagree": 0}, "on_each_pair's_order": {"agree": 6, "disagree": 0}, "mean_difference": 0.175, "mean_absolute_difference_as_percent_of_the_mean_size": 2.5, "mean_absolute_difference_in_changes_between_members_as_percent_of_their_mean_size": 3.7}}}, {"quantity": "the adiabatic electron affinity, in eV", "methods_and_checks": ["Single points in PySCF, in a triple-zeta basis with diffuse functions (quadruple zeta for CCSD(T)), on ωB97X-D3(BJ) structures, with a shared spin–orbit shift and, unless the value is vertical, zero-point energy. A member may never have been made. Each ion has the lowest form that any start reached. Other isomers weren't searched for, and may lie lower. The check that follows covers only the members that are marked as within it. On 36 measured adiabatic electron affinities of transition metals' compounds (mostly oxides and carbonyls, with only two halides), ωB97M-V is off by a mean of 0.20 eV (9.8%), which passes the limit of 12% that was set beforehand, as do its trends."], "members": [{"member": "TiCpH2 (X = Cp)", "ωB97M-V": 0.98, "PBE0-D3(BJ)": 0.95, "r²SCAN-D4": 0.98, "B2GP-PLYP-D3(BJ)": 0.81, "CCSD(T)": 0.84}, {"member": "TiH3 (X = H)", "note": "It's within the check.", "ωB97M-V": 1.21, "PBE0-D3(BJ)": 1.19, "r²SCAN-D4": 1.14, "B2GP-PLYP-D3(BJ)": 1.09, "CCSD(T)": 1.11}, {"member": "TiH2F (X = F)", "note": "In ωB97M-V, TiH2F slid away from the electronic state that it started in.", "ωB97M-V": 1.17, "PBE0-D3(BJ)": 1.17, "r²SCAN-D4": 1.12, "B2GP-PLYP-D3(BJ)": 1.06, "CCSD(T)": 1.08}, {"member": "TiH2Cl (X = Cl)", "ωB97M-V": 1.61, "PBE0-D3(BJ)": 1.56, "r²SCAN-D4": 1.49, "B2GP-PLYP-D3(BJ)": 1.47, "CCSD(T)": 1.46}], "agreement": {"margin": 0.05, "all methods": {"on_each_member's_sign": {"agree": 4, "disagree": 0}, "on_each_pair's_order": {"agree": 5, "disagree": 0, "too_close_to_tell": 1}}, "PBE0-D3(BJ) against ωB97M-V": {"on_each_member's_sign": {"agree": 4, "disagree": 0}, "on_each_pair's_order": {"agree": 5, "disagree": 0, "too_close_to_tell": 1}, "mean_difference": -0.025, "mean_absolute_difference_as_percent_of_the_mean_size": 2.0, "mean_absolute_difference_in_changes_between_members_as_percent_of_their_mean_size": 8.3}, "r²SCAN-D4 against ωB97M-V": {"on_each_member's_sign": {"agree": 4, "disagree": 0}, "on_each_pair's_order": {"agree": 5, "disagree": 0, "too_close_to_tell": 1}, "mean_difference": -0.06, "mean_absolute_difference_as_percent_of_the_mean_size": 4.8, "mean_absolute_difference_in_changes_between_members_as_percent_of_their_mean_size": 19.7}, "B2GP-PLYP-D3(BJ) against ωB97M-V": {"on_each_member's_sign": {"agree": 4, "disagree": 0}, "on_each_pair's_order": {"agree": 5, "disagree": 0, "too_close_to_tell": 1}, "mean_difference": -0.135, "mean_absolute_difference_as_percent_of_the_mean_size": 10.9, "mean_absolute_difference_in_changes_between_members_as_percent_of_their_mean_size": 10.4}, "CCSD(T) against ωB97M-V": {"on_each_member's_sign": {"agree": 4, "disagree": 0}, "on_each_pair's_order": {"agree": 5, "disagree": 0, "too_close_to_tell": 1}, "mean_difference": -0.12, "mean_absolute_difference_as_percent_of_the_mean_size": 9.7, "mean_absolute_difference_in_changes_between_members_as_percent_of_their_mean_size": 11.4}}}, {"quantity": "the peak of the total cross section for ionisation by electrons, in Å²", "methods_and_checks": ["The binary-encounter-Bethe (BEB) model, on PySCF's Hartree–Fock orbitals with its threshold moved to DFT's ionisation energy, or on G₀W₀'s levels from ωB97X-D3(BJ). Both have core potentials beyond Ne. On 1 measured peak cross section of a transition metal's compound, BEB on Hartree–Fock's levels is off by 0.30 Å² (2.0%), but that is too few to judge."], "members": [{"member": "TiCpH2 (X = Cp)", "BEB on Hartree–Fock's levels": 15.1, "BEB on G₀W₀'s levels": 16.7}, {"member": "TiH3 (X = H)", "BEB on Hartree–Fock's levels": 5.43, "BEB on G₀W₀'s levels": 5.64}, {"member": "TiH2F (X = F)", "note": "In ωB97M-V, TiH2F slid away from the electronic state that it started in.", "BEB on Hartree–Fock's levels": 5.44, "BEB on G₀W₀'s levels": 6.07}, {"member": "TiH2Cl (X = Cl)", "BEB on Hartree–Fock's levels": 7.62, "BEB on G₀W₀'s levels": 8.25}], "agreement": {"BEB on G₀W₀'s levels against BEB on Hartree–Fock's levels": {"on_each_member's_sign": {"agree": 4, "disagree": 0}, "on_each_pair's_order": {"agree": 6, "disagree": 0}, "mean_difference": 0.767, "mean_absolute_difference_as_percent_of_the_mean_size": 9.1, "mean_absolute_difference_in_changes_between_members_as_percent_of_their_mean_size": 13.4}}}, {"quantity": "the mean static electronic polarisability, in Å³", "methods_and_checks": ["ωB97M-V without its VV10 term, in PySCF, with all electrons in x2c-TZVPPall and diffuse functions. The polarisability is the electronic part alone, from the dipole in small static fields. The check that follows covers only the members that are marked as within it. On 16 measured polarisabilities (of hydrides, halides, three metallocenes and OsO4), ωB97M-V is off by a mean of 0.31 Å³ (3.6%), which passes the limit of 6% that was set beforehand, as do its trends."], "members": [{"member": "TiCpH2 (X = Cp)", "ωB97M-V": 13.7}, {"member": "TiH3 (X = H)", "ωB97M-V": 7.16}, {"member": "TiH2F (X = F)", "note": "In ωB97M-V, TiH2F slid away from the electronic state that it started in.", "ωB97M-V": 6.45}, {"member": "TiH2Cl (X = Cl)", "ωB97M-V": 8.6}]}]}